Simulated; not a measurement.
{"formula": "EuPd3", "space_group": "Pm-3m", "property": "Mössbauer parameters", "of": {"nucleus": "151Eu"}, "method": {"name": "r²SCAN", "program": "dft", "known_error": "In our tests its isomer shifts missed 26 measured ones by 1.3 mm/s on average, of a range of 14."}, "notes": ["The parameters are for atoms at rest. Velocities are for the γ ray of 21.54 keV. The coupling is eQVzz, for the ground level's tabulated quadrupole moment Q of +903 mb (Stone, IAEA, INDC(NDS)-0833, 2021).", "The isomer shift is against EuF₃, from the density at the nucleus by a straight line that is fitted to the measured shifts of 26 sites. It spreads the shifts of Eu(II) about half as widely again as they are measured. For Eu(III) it has held only in oxides and a fluoride. Beside Cl and Br, r²SCAN left that ion partly divalent, and its shift 4 mm/s too low. We haven't compared this nucleus's calculated couplings with measured ones.", "Spin–orbit coupling is left out, which can move the gradients at and beside Eu. In our tests it moved some heavy elements' by next to nothing, and Bi's in Bi₂Se₃ by over half.", "The gradients are those of the magnetic state, whose order, uneven filling of the orbitals or slight distortion can give a site a gradient or an asymmetry that the structure's symmetry forbids.", "In a metal, Eu that is really trivalent or of intermediate valence can come out too nearly divalent, with a shift that is several mm/s too low.", "The remaining notes are on the crystal's structure and ground state.", "A real form can lie above another if it is made at high pressure or temperature. DFT can also misrank two forms, as r²SCAN puts rutile above anatase, and hcp Co above bcc.", "r²SCAN puts Eu's filled 4f levels too high, which narrows the gap of a compound of divalent Eu or closes it, and its volume can be 5% too small. It also binds trivalent Eu too weakly, by about 0.6 eV for each Eu atom beyond its usual error, in our test against measurement.", "r²SCAN can choose the wrong magnetic order in a metal."], "structure": {"cell": {"a": 4.153}, "sites": [["Eu", "1a", 0, 0, 0], ["Pd", "3c", 0, 0.5, 0.5]], "relaxed_in": "r²SCAN", "starting_structure": "a calculated one from the Materials Project"}, "values": {"sites": {"Eu": {"isomer_shift_mm_per_s": -0.6, "quadrupole_coupling_mm_per_s": null}}}, "ground_state": {"method": "r²SCAN", "program": "dft", "energy_above_hull_meV_per_atom": 42, "magnetic_order": "antiferromagnetic"}, "notes_on_the_results": {"notes": ["At Eu the calculation gives a quadrupole coupling eQVzz of −0.06 mm/s, from Vzz = −0.048 along ⟨100⟩ and η = 0 (a coarser mesh of k-points changes it by 0.03 mm/s), with Vzz in 10²¹ V/m².", "No quadrupole coupling is given as a value, since the f shell isn't half full, and this calculation can't be relied on for which of its orbitals are filled.", "No hyperfine field is given, since in our tests at Eu and Gd its contact part was 3 to 8 times the whole measured field.", "The structure's symmetry would allow no gradient at Eu, but the magnetic order, or a distortion too slight to be shown, breaks that symmetry.", "The remaining notes are on the crystal's structure and ground state.", "The crystal lies 42 meV per atom above another structure of this formula, one built by analogy with a form of PrNi₃, in space group R-3m."]}, "run_times": {"this_property": ["r²SCAN single point with electric field gradients, 2 runs (8 atoms, spin-polarised): 20 s (1,280 k-points) and 49 s (2,744 k-points) on 16 vCPUs (AMD EPYC)."]}}